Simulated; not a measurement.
{"material": "amorphous Be₀.₉Ba₀.₁O₀.₈₆N₀.₁ on monolayer MoSe₂", "family": "amorphous insulators on monolayer channels", "design": {"channel": "MoSe2", "host": "Be", "guest": "Ba", "share": 0.1, "nitrogen": 0.1}, "what": "one periodic stack of amorphous Be₀.₉Ba₀.₁O₀.₈₆N₀.₁ and monolayer MoSe₂, with two interfaces", "formula": "Ba9Be79Mo12H8N8O80Se24", "method": "A stack is periodic, with one perfect trigonal prismatic sheet of 12 formula units between the two faces of a film of the insulator. The film was melted and quenched alone by the learned potential PET-MAD, with every mass set to 25 u, and four hydrogens on each face, which extra anions balance (two H₂O in an oxide). Restraints kept it within 21 Å, the anions apart, and each hydrogen on an anion near its face. That potential, with D3's dispersion, laid the sheet on the film and set the stack's height. Then r²SCAN+rVV10 relaxed its atoms for up to about eight steps at Γ, and r²SCAN at one other k-point lined up the sheet and the film's middle by the potentials at their atoms. The insulator's edges are medians over 6 cells of the glass alone, which PET-MAD quenched and r²SCAN relaxed. They are from PBE0 with 1/ε∞ of exact exchange, in one snapshot of PET-MAD's zero-point and 300 K vibrations. The sheet is cut from the 2H crystal, as r²SCAN+rVV10 relaxes that. Its edges are the free sheet's in HSE06, each moved as spin–orbit coupling moves r²SCAN's. The code is our DFT code, but for the crystal, the spin–orbit shifts and the glass's ε∞, which are VASP's.", "check_against_measurements": {"summary": "This method failed its check, against 20 barriers for holes by photoemission on MoS₂ and WS₂ of one or more layers. A change of insulator was 1.31 eV off (root mean square), where 0.5 was allowed and predicting no change gives 1.28. The values were 1.0 eV off, and the worst, one each of TiO₂ and ZnO, 2.5 eV. Three changes of channel on silica were 0.95 eV off, against 0.57. Six conduction edges by internal photoemission were from 0.4 eV too low to 1.4 eV too high. These figures are from before hydrogen was tethered to the anions in the melt. The channel's gap, which the barrier for electrons subtracts, is unchecked, as are the density, the permittivity and the bonds.", "properties": {}}, "caveats": ["The barriers rest on the dipoles of the film's faces, which the potential and the assumed amount of hydrogen set, and the standard errors leave that out. The potential feels no long-range field, and nothing keeps a film unpolarised. So a stack's barriers are for the film's middle, between faces whose own can differ by 2 eV. An insulator that is grown on a sheet may meet it quite differently, and its screening of the sheet's gap isn't included.", "A stack has a gap if r²SCAN gives it over 0.3 eV at its one k-point. The others are averaged in, and the mean is unsound if they are the majority.", "By our own rule, a cell is partly crystallised if its cations' strongest Bragg peak is over half a perfect crystal's. Glassy ones have 0.15 to 0.4 of it, and some lie between.", "The hybrid's gaps of these glasses can miss those of real films by about 2 eV either way. Silica's is 9.9 eV against a measured 8.9 (Afanas'ev and Stesmans, 2000).", "The quick quench leaves defects in some films, such as molecules of water, or silicon with under four anions."], "this_stack": {"electron_barrier_ev": 4.051, "hole_barrier_ev": 0.811, "r2scan_gap_at_one_k_point_ev": 0.579}, "mean_of_all_stacks": {"electron_barrier_ev": 3.432, "hole_barrier_ev": 1.429, "percent_with_a_gap": 93.75}, "partly_crystallised": false, "strongest_bragg_peak_of_the_cations": 0.143, "closest_pair_across_without_hydrogen": {"atoms": "Se–O", "angstrom": 3.14}, "hydrogens_on_no_anion": 0, "oxygens_with_two_or_more_hydrogens": 0, "quench_ps": 14.7, "structure_from_learned_potential": {"lattice_angstrom": [[11.46, 0.0, 0.0], [-5.73, 9.924, 0.0], [0.0, 0.0, 26.013]], "sites_fractional": [["Mo", 0.1716, 0.6815, 0.0679], ["Se", 0.8374, 0.3497, 0.0043], ["Se", 0.8355, 0.3474, 0.1299], ["Mo", 0.336, 0.0136, 0.0664], ["Se", 0.0053, 0.6813, 0.0061], ["Se", 0.0031, 0.6821, 0.1312], ["Mo", 0.1683, 0.1789, 0.066], ["Se", 0.8377, 0.8474, 0.0026], ["Se", 0.8359, 0.8483, 0.1297], ["Mo", 0.3365, 0.5145, 0.066], ["Se", 0.0027, 0.181, 0.0027], ["Se", 0.0021, 0.1796, 0.1301], ["Mo", 0.5025, 0.8483, 0.0661], ["Se", 0.1693, 0.5148, 0.0031], ["Se", 0.171, 0.5138, 0.1305], ["Mo", 0.5042, 0.3471, 0.0663], ["Se", 0.1696, 0.0131, 0.0025], ["Se", 0.1705, 0.0153, 0.1305], ["Mo", 0.671, 0.681, 0.0661], ["Se", 0.3365, 0.3468, 0.0027], ["Se", 0.3355, 0.3467, 0.1286], ["Mo", 0.8362, 0.0142, 0.0662], ["Se", 0.5032, 0.6806, 0.0024], ["Se", 0.5043, 0.6828, 0.1282], ["Mo", 0.6687, 0.1804, 0.0666], ["Se", 0.3348, 0.8461, 0.0029], ["Se", 0.3382, 0.8491, 0.1308], ["Mo", 0.8355, 0.5149, 0.0677], ["Se", 0.5026, 0.1802, 0.0026], ["Se", 0.5021, 0.1799, 0.1301], ["Mo", 0.0036, 0.849, 0.0672], ["Se", 0.6711, 0.5144, 0.0028], ["Se", 0.6681, 0.5143, 0.1306], ["Mo", 0.0034, 0.3471, 0.067], ["Se", 0.6694, 0.0143, 0.0025], ["Se", 0.6693, 0.014, 0.13], ["Be", 0.8034, 0.4882, 0.7455], ["O", 0.8547, 0.485, 0.3961], ["Be", 0.261, 0.384, 0.4688], ["O", 0.5185, 0.7614, 0.6515], ["O", 0.781, 0.8346, 0.3615], ["O", 0.4672, 0.9251, 0.7147], ["O", 0.9942, 0.3196, 0.4302], ["O", 0.5209, 0.1783, 0.6764], ["Be", 0.1144, 0.2208, 0.8216], ["O", 0.3988, 0.0982, 0.2991], ["Be", 0.7922, 0.559, 0.8687], ["O", 0.5908, 0.596, 0.319], ["O", 0.9301, 0.6644, 0.8932], ["Be", 0.8959, 0.4875, 0.4551], ["O", 0.2384, 0.3457, 0.6007], ["O", 0.9692, 0.8647, 0.6799], ["Be", 0.3631, 0.8594, 0.7596], ["Be", 0.5636, 0.0848, 0.7093], ["N", 0.0851, 0.8742, 0.8253], ["Be", 0.3973, 0.3746, 0.6025], ["O", 0.6103, 0.0593, 0.2953], ["O", 0.9966, 0.0765, 0.8239], ["Be", 0.083, 0.782, 0.7719], ["Be", 0.3285, 0.7174, 0.3374], ["N", 0.7952, 0.9972, 0.6314], ["Be", 0.8525, 0.9846, 0.345], ["O", 0.733, 0.4157, 0.887], ["O", 0.1504, 0.5071, 0.6308], ["O", 0.6317, 0.2754, 0.3474], ["Be", 0.136, 0.3533, 0.409], ["O", 0.7612, 0.4694, 0.4839], ["Be", 0.5229, 0.9067, 0.2866], ["O", 0.6, 0.313, 0.5443], ["Be", 0.7907, 0.3476, 0.3516], ["Be", 0.2712, 0.1919, 0.5047], ["O", 0.186, 0.2432, 0.4282], ["O", 0.8535, 0.3817, 0.7519], ["O", 0.6644, 0.7252, 0.5457], ["Be", 0.7727, 0.3489, 0.2614], ["O", 0.8403, 0.2544, 0.2474], ["O", 0.7904, 0.1277, 0.7944], ["Be", 0.1188, 0.9902, 0.6724], ["Be", 0.8087, 0.8384, 0.5415], ["Be", 0.2776, 0.137, 0.7485], ["Be", 0.7221, 0.8792, 0.2714], ["N", 0.3671, 0.2205, 0.6041], ["O", 0.4098, 0.7371, 0.468], ["Be", 0.8605, 0.7985, 0.6393], ["Be", 0.8806, 0.7857, 0.3849], ["O", 0.2814, 0.4942, 0.4232], ["Be", 0.5702, 0.2778, 0.7243], ["Be", 0.3274, 0.1033, 0.3498], ["Be", 0.9603, 0.8488, 0.4629], ["Be", 0.2062, 0.1794, 0.6], ["Be", 0.0452, 0.4051, 0.4798], ["Be", 0.9297, 0.1397, 0.7823], ["N", 0.3699, 0.2965, 0.7424], ["O", 0.3982, 0.1921, 0.3978], ["O", 0.3996, 0.9595, 0.4331], ["Be", 0.6377, 0.3233, 0.4876], ["O", 0.4525, 0.5262, 0.7053], ["O", 0.9414, 0.0999, 0.3815], ["O", 0.5483, 0.1666, 0.8649], ["Be", 0.1973, 0.311, 0.5419], ["N", 0.7856, 0.7836, 0.2572], ["O", 0.2236, 0.8402, 0.7473], ["O", 0.5686, 0.8046, 0.2754], ["O", 0.062, 0.2988, 0.7901], ["Be", 0.673, 0.8426, 0.6356], ["Be", 0.316, 0.8238, 0.8515], ["Be", 0.1804, 0.5996, 0.6769], ["Be", 0.3319, 0.9463, 0.3094], ["Ba", 0.686, 0.1534, 0.5975], ["O", 0.2351, 0.9209, 0.3569], ["O", 0.9279, 0.0811, 0.7223], ["Be", 0.5907, 0.3172, 0.8699], ["Be", 0.855, 0.6998, 0.7834], ["O", 0.377, 0.3868, 0.3542], ["Be", 0.2533, 0.8662, 0.6881], ["Be", 0.3842, 0.1266, 0.6464], ["O", 0.1274, 0.3594, 0.3491], ["O", 0.7062, 0.7218, 0.6461], ["Be", 0.4265, 0.1128, 0.4494], ["O", 0.5909, 0.2245, 0.4459], ["O", 0.3559, 0.6037, 0.3274], ["Be", 0.3067, 0.6442, 0.4292], ["Ba", 0.0415, 0.6776, 0.5662], ["O", 0.5039, 0.5246, 0.6077], ["Be", 0.06, 0.7542, 0.8619], ["O", 0.7706, 0.5758, 0.5817], ["Ba", 0.7965, 0.2308, 0.8773], ["Ba", 0.4411, 0.3321, 0.2544], ["O", 0.2605, 0.7139, 0.3888], ["Be", 0.32, 0.3861, 0.7142], ["O", 0.0859, 0.1022, 0.6406], ["Be", 0.5317, 0.6223, 0.6579], ["Be", 0.7599, 0.5422, 0.4259], ["Be", 0.0694, 0.0989, 0.3991], ["Be", 0.4863, 0.6417, 0.2899], ["O", 0.8439, 0.7022, 0.438], ["O", 0.8358, 0.2375, 0.3467], ["Be", 0.3796, 0.2823, 0.8068], ["N", 0.647, 0.4409, 0.7391], ["O", 0.3407, 0.3519, 0.5092], ["Be", 0.7719, 0.1333, 0.2978], ["Be", 0.6316, 0.4744, 0.7992], ["O", 0.1353, 0.1394, 0.5408], ["Be", 0.568, 0.1758, 0.2973], ["O", 0.872, 0.6902, 0.3384], ["O", 0.122, 0.5278, 0.7316], ["Be", 0.4359, 0.9377, 0.5563], ["Be", 0.9889, 0.9388, 0.8148], ["Ba", 0.6885, 0.0737, 0.4283], ["Ba", 0.0952, 0.4448, 0.2698], ["Be", 0.5625, 0.2945, 0.3957], ["Be", 0.8769, 0.5626, 0.3415], ["Be", 0.6612, 0.6246, 0.5907], ["O", 0.5478, 0.9814, 0.5152], ["Be", 0.4167, 0.8778, 0.4814], ["O", 0.0224, 0.9271, 0.4075], ["N", 0.3513, 0.1122, 0.5038], ["O", 0.1652, 0.3304, 0.698], ["O", 0.3215, 0.951, 0.876], ["O", 0.0058, 0.5105, 0.4914], ["O", 0.2589, 0.2758, 0.843], ["Be", 0.2946, 0.4659, 0.3577], ["O", 0.3392, 0.1088, 0.8004], ["Ba", 0.6074, 0.6846, 0.4505], ["Be", 0.9604, 0.247, 0.3738], ["O", 0.7245, 0.1321, 0.6998], ["O", 0.4079, 0.5409, 0.2405], ["Be", 0.2397, 0.9841, 0.8342], ["O", 0.0867, 0.8883, 0.5057], ["Be", 0.293, 0.8599, 0.3973], ["N", 0.9461, 0.6358, 0.7604], ["Ba", 0.365, 0.6361, 0.5643], ["O", 0.8907, 0.9203, 0.4948], ["Be", 0.0268, 0.9785, 0.5296], ["O", 0.2623, 0.7494, 0.6611], ["O", 0.6088, 0.4642, 0.4044], ["O", 0.1287, 0.0629, 0.7303], ["Be", 0.1089, 0.3898, 0.7428], ["Be", 0.9906, 0.5213, 0.7511], ["Be", 0.4402, 0.2123, 0.5515], ["Be", 0.7488, 0.7114, 0.3176], ["O", 0.6268, 0.2853, 0.2489], ["O", 0.1873, 0.1104, 0.3511], ["O", 0.8676, 0.4595, 0.3005], ["O", 0.5912, 0.1787, 0.7635], ["Be", 0.4337, 0.8447, 0.6579], ["Be", 0.5101, 0.4342, 0.7244], ["Ba", 0.6302, 0.859, 0.7694], ["O", 0.297, 0.8529, 0.5278], ["O", 0.1705, 0.7041, 0.8649], ["O", 0.8729, 0.8468, 0.7744], ["O", 0.4093, 0.8279, 0.8103], ["Be", 0.2454, 0.9532, 0.5107], ["O", 0.3681, 0.8384, 0.3002], ["Be", 0.9357, 0.0091, 0.6183], ["O", 0.252, 0.9878, 0.662], ["O", 0.4693, 0.9471, 0.6121], ["Be", 0.9556, 0.9416, 0.7281], ["Be", 0.758, 0.2163, 0.7541], ["Be", 0.7133, 0.4675, 0.5436], ["Be", 0.1717, 0.392, 0.6408], ["O", 0.1556, 0.3946, 0.5091], ["O", 0.9229, 0.8843, 0.5854], ["Be", 0.5321, 0.4837, 0.3592], ["Be", 0.2959, 0.2502, 0.3863], ["Be", 0.0829, 0.1585, 0.6984], ["O", 0.7409, 0.6083, 0.8234], ["Be", 0.8143, 0.0735, 0.684], ["Be", 0.1308, 0.9625, 0.3688], ["O", 0.8148, 0.0213, 0.293], ["O", 0.5179, 0.3681, 0.8341], ["Be", 0.4958, 0.1479, 0.8094], ["H", 0.8002, 0.204, 0.2164], ["H", 0.8856, 0.829, 0.2502], ["H", 0.7385, 0.7135, 0.2295], ["H", 0.4311, 0.591, 0.2089], ["H", 0.2975, 0.3455, 0.8683], ["H", 0.9467, 0.6272, 0.9237], ["H", 0.4133, 0.0329, 0.8796], ["H", 0.1454, 0.6207, 0.8477]]}, "structure_after_r2scan": {"lattice_angstrom": [[11.46, 0.0, 0.0], [-5.73, 9.924, 0.0], [0.0, 0.0, 26.013]], "sites_fractional": [["Mo", 0.2559, 0.755, 0.0629], ["Se", 0.9227, 0.4222, 0.9984], ["Se", 0.9215, 0.4218, 0.1257], ["Mo", 0.4221, 0.0876, 0.0625], ["Se", 0.0913, 0.7573, 0.9992], ["Se", 0.0883, 0.755, 0.1266], ["Mo", 0.255, 0.254, 0.0619], ["Se", 0.9218, 0.9205, 0.9983], ["Se", 0.9218, 0.9217, 0.1266], ["Mo", 0.4217, 0.5874, 0.0626], ["Se", 0.0884, 0.2545, 0.9981], ["Se", 0.0887, 0.2545, 0.1261], ["Mo", 0.5874, 0.9202, 0.0625], ["Se", 0.2558, 0.5886, 0.9986], ["Se", 0.2546, 0.5875, 0.1265], ["Mo", 0.5888, 0.42, 0.0619], ["Se", 0.2554, 0.0874, 0.9982], ["Se", 0.2558, 0.0887, 0.1265], ["Mo", 0.755, 0.7548, 0.0628], ["Se", 0.422, 0.4211, 0.9981], ["Se", 0.4221, 0.4196, 0.1254], ["Mo", 0.9222, 0.0876, 0.0622], ["Se", 0.5881, 0.7539, 0.9987], ["Se", 0.5881, 0.7545, 0.1265], ["Mo", 0.7541, 0.2546, 0.0618], ["Se", 0.4218, 0.9208, 0.9986], ["Se", 0.4223, 0.9215, 0.127], ["Mo", 0.9221, 0.5893, 0.0621], ["Se", 0.5867, 0.253, 0.998], ["Se", 0.5888, 0.254, 0.1262], ["Mo", 0.0885, 0.922, 0.0627], ["Se", 0.7542, 0.5885, 0.9987], ["Se", 0.7548, 0.5871, 0.1264], ["Mo", 0.089, 0.4214, 0.0623], ["Se", 0.7544, 0.0866, 0.9984], ["Se", 0.7547, 0.0875, 0.1256], ["Be", 0.7927, 0.4682, 0.7522], ["O", 0.8336, 0.4754, 0.3927], ["Be", 0.232, 0.364, 0.4685], ["O", 0.5068, 0.7432, 0.6532], ["O", 0.753, 0.825, 0.361], ["O", 0.4516, 0.9104, 0.7128], ["O", 0.9677, 0.3114, 0.4289], ["O", 0.5147, 0.1672, 0.6773], ["Be", 0.1041, 0.2031, 0.8255], ["O", 0.3693, 0.0828, 0.3003], ["Be", 0.7844, 0.5454, 0.8741], ["O", 0.5641, 0.585, 0.3196], ["O", 0.9313, 0.6389, 0.8965], ["Be", 0.8794, 0.4753, 0.4517], ["O", 0.2227, 0.331, 0.6019], ["O", 0.963, 0.8495, 0.6835], ["Be", 0.3542, 0.8425, 0.7594], ["Be", 0.5526, 0.0691, 0.7088], ["N", 0.0793, 0.8554, 0.8296], ["Be", 0.3852, 0.3639, 0.6032], ["O", 0.584, 0.0492, 0.2952], ["O", 0.9884, 0.0579, 0.8268], ["Be", 0.0748, 0.764, 0.7742], ["Be", 0.302, 0.7016, 0.3357], ["N", 0.7878, 0.9764, 0.6326], ["Be", 0.8267, 0.9743, 0.3437], ["O", 0.7215, 0.4038, 0.8947], ["O", 0.1252, 0.4812, 0.6349], ["O", 0.6044, 0.2635, 0.3464], ["Be", 0.1099, 0.3423, 0.4079], ["O", 0.7424, 0.4501, 0.4805], ["Be", 0.4957, 0.8965, 0.2867], ["O", 0.5899, 0.2972, 0.5442], ["Be", 0.7632, 0.3387, 0.3498], ["Be", 0.2569, 0.1776, 0.5093], ["O", 0.1563, 0.23, 0.427], ["O", 0.8421, 0.3595, 0.7599], ["O", 0.6504, 0.7536, 0.5634], ["Be", 0.7359, 0.3372, 0.2592], ["O", 0.805, 0.2462, 0.2434], ["O", 0.7772, 0.1023, 0.7954], ["Be", 0.1132, 0.9757, 0.6759], ["Be", 0.8002, 0.8425, 0.5506], ["Be", 0.2684, 0.1215, 0.7538], ["Be", 0.6963, 0.8695, 0.2703], ["N", 0.3577, 0.211, 0.6058], ["O", 0.3923, 0.7224, 0.467], ["Be", 0.8482, 0.7877, 0.6451], ["Be", 0.8522, 0.7751, 0.3849], ["O", 0.2532, 0.4787, 0.4229], ["Be", 0.5649, 0.2621, 0.7266], ["Be", 0.2995, 0.0893, 0.3511], ["Be", 0.9394, 0.8358, 0.4634], ["Be", 0.1957, 0.1667, 0.6025], ["Be", 0.0243, 0.3948, 0.4793], ["Be", 0.9175, 0.1157, 0.7846], ["N", 0.3586, 0.2815, 0.7483], ["O", 0.3717, 0.1792, 0.3987], ["O", 0.3716, 0.9424, 0.433], ["Be", 0.6226, 0.3018, 0.4868], ["O", 0.4424, 0.5057, 0.706], ["O", 0.9128, 0.0892, 0.3806], ["O", 0.5497, 0.1539, 0.8669], ["Be", 0.1766, 0.2953, 0.543], ["N", 0.7553, 0.7709, 0.2547], ["O", 0.2134, 0.8215, 0.7483], ["O", 0.543, 0.7959, 0.2759], ["O", 0.05, 0.2813, 0.7945], ["Be", 0.6563, 0.8178, 0.6242], ["Be", 0.3145, 0.8032, 0.8507], ["Be", 0.1634, 0.5808, 0.6795], ["Be", 0.3016, 0.9312, 0.3104], ["Ba", 0.6814, 0.1293, 0.5958], ["O", 0.2043, 0.9031, 0.3578], ["O", 0.9187, 0.0633, 0.7247], ["Be", 0.5822, 0.3004, 0.8747], ["Be", 0.8457, 0.6816, 0.7875], ["O", 0.3519, 0.3749, 0.355], ["Be", 0.2496, 0.8525, 0.689], ["Be", 0.3769, 0.1177, 0.6482], ["O", 0.1012, 0.3461, 0.3478], ["O", 0.6951, 0.6963, 0.6508], ["Be", 0.4043, 0.0992, 0.4499], ["O", 0.5679, 0.2076, 0.4436], ["O", 0.3245, 0.5855, 0.3223], ["Be", 0.2861, 0.6296, 0.4289], ["Ba", 0.019, 0.6718, 0.5647], ["O", 0.488, 0.5154, 0.6059], ["Be", 0.0568, 0.7308, 0.8628], ["O", 0.7463, 0.5774, 0.569], ["Ba", 0.8158, 0.2476, 0.8682], ["Ba", 0.4107, 0.3265, 0.2594], ["O", 0.2378, 0.6978, 0.388], ["Be", 0.3098, 0.3683, 0.7174], ["O", 0.0803, 0.0886, 0.6446], ["Be", 0.5196, 0.6064, 0.6596], ["Be", 0.736, 0.528, 0.4255], ["Be", 0.0411, 0.088, 0.3987], ["Be", 0.4648, 0.6324, 0.2887], ["O", 0.82, 0.689, 0.4376], ["O", 0.8159, 0.2342, 0.3423], ["Be", 0.3704, 0.2653, 0.8122], ["N", 0.6375, 0.4233, 0.7445], ["O", 0.3156, 0.335, 0.5083], ["Be", 0.7461, 0.1243, 0.2953], ["Be", 0.621, 0.458, 0.8045], ["O", 0.1191, 0.122, 0.5438], ["Be", 0.5362, 0.162, 0.2973], ["O", 0.8468, 0.6839, 0.3371], ["O", 0.1105, 0.5095, 0.7354], ["Be", 0.4238, 0.9232, 0.5549], ["Be", 0.9822, 0.9198, 0.8186], ["Ba", 0.6484, 0.0487, 0.4189], ["Ba", 0.0512, 0.4369, 0.2746], ["Be", 0.5365, 0.2824, 0.3956], ["Be", 0.8472, 0.554, 0.3395], ["Be", 0.6464, 0.6173, 0.5937], ["O", 0.5323, 0.9675, 0.5118], ["Be", 0.3964, 0.8616, 0.4804], ["O", 0.9935, 0.9163, 0.408], ["N", 0.3373, 0.0987, 0.506], ["O", 0.1547, 0.313, 0.7015], ["O", 0.3201, 0.9285, 0.8775], ["O", 0.9919, 0.5067, 0.489], ["O", 0.2473, 0.2574, 0.8488], ["Be", 0.2672, 0.452, 0.3558], ["O", 0.3325, 0.0922, 0.8051], ["Ba", 0.6002, 0.6843, 0.466], ["Be", 0.9333, 0.2367, 0.373], ["O", 0.714, 0.1118, 0.7004], ["O", 0.4133, 0.5458, 0.234], ["Be", 0.2348, 0.9651, 0.8377], ["O", 0.0716, 0.8749, 0.5037], ["Be", 0.2633, 0.8414, 0.3977], ["N", 0.9364, 0.6157, 0.7657], ["Ba", 0.3331, 0.6205, 0.569], ["O", 0.8696, 0.9007, 0.4992], ["Be", 0.0142, 0.9622, 0.5319], ["O", 0.25, 0.7295, 0.6612], ["O", 0.5846, 0.4516, 0.405], ["O", 0.1209, 0.0465, 0.7345], ["Be", 0.0977, 0.371, 0.7464], ["Be", 0.9793, 0.5017, 0.7552], ["Be", 0.4302, 0.1984, 0.5534], ["Be", 0.7213, 0.7022, 0.3174], ["O", 0.589, 0.2708, 0.2477], ["O", 0.1607, 0.0967, 0.3512], ["O", 0.8313, 0.4509, 0.2971], ["O", 0.5806, 0.1579, 0.7647], ["Be", 0.4245, 0.8266, 0.6573], ["Be", 0.4998, 0.4165, 0.7293], ["Ba", 0.6203, 0.8377, 0.7592], ["O", 0.2808, 0.8373, 0.5283], ["O", 0.1679, 0.68, 0.8621], ["O", 0.8665, 0.8286, 0.778], ["O", 0.4055, 0.8099, 0.8084], ["Be", 0.231, 0.9391, 0.5103], ["O", 0.3412, 0.8261, 0.3001], ["Be", 0.933, 0.9963, 0.6213], ["O", 0.2469, 0.9758, 0.6643], ["O", 0.4603, 0.9248, 0.61], ["Be", 0.9499, 0.9244, 0.732], ["Be", 0.7447, 0.1911, 0.7555], ["Be", 0.6941, 0.453, 0.5392], ["Be", 0.1552, 0.3711, 0.6441], ["O", 0.1256, 0.3728, 0.5103], ["O", 0.9205, 0.8711, 0.5888], ["Be", 0.5071, 0.4769, 0.3618], ["Be", 0.2695, 0.2378, 0.3872], ["Be", 0.0746, 0.1417, 0.7024], ["O", 0.7333, 0.5923, 0.8287], ["Be", 0.8071, 0.0562, 0.6845], ["Be", 0.1019, 0.9484, 0.3691], ["O", 0.7898, 0.0124, 0.2914], ["O", 0.5082, 0.3526, 0.8399], ["Be", 0.4905, 0.1302, 0.8123], ["H", 0.7597, 0.1934, 0.2134], ["H", 0.8539, 0.8086, 0.2463], ["H", 0.7004, 0.6951, 0.2297], ["H", 0.4272, 0.611, 0.2081], ["H", 0.2872, 0.3388, 0.8688], ["H", 0.9461, 0.5827, 0.9201], ["H", 0.4118, 0.0096, 0.8812], ["H", 0.1477, 0.6078, 0.8383]]}, "definitions": "The barrier for holes is the channel's valence edge less the insulator's, and that for electrons is the insulator's conduction edge less the channel's. By our own rule, the glass's valence edge passes over one filled level for every 20 anions, which in oxides usually puts it 0.2 to 0.7 eV under the highest, and with nitrogen can put it further. Its conduction edge passes over up to as many empty levels that are spread over fewer than ten atoms.", "run_times": ["r²SCAN and HSE06 on the channel in our DFT code, 2 runs (3 to 12 atoms): 10 to 58 s each on 16 vCPUs (AMD EPYC).", "melt, quench and vibrations of the glass with PET-MAD, 6 runs (143 atoms): 3,518 to 4,256 s each on 4 vCPUs (AMD EPYC).", "r²SCAN relaxation of the glass in our DFT code, 6 runs (143 atoms): 93 to 557 s each on 16 vCPUs (AMD EPYC, Intel Xeon).", "levels of the glass in our DFT code, once with HSE06 and twice with dielectric-dependent PBE0, 6 runs (143 atoms): 152 to 284 s each on 16 vCPUs (AMD EPYC, Intel Xeon).", "melt and quench of the film with PET-MAD, 16 runs (184 atoms): 2,862 to 7,077 s each on 4 vCPUs (AMD EPYC).", "relaxation of the sheet on the film with PET-MAD and D3, 16 runs (220 atoms): 398 to 995 s each on 4 vCPUs (AMD EPYC, Intel Xeon).", "r²SCAN+rVV10 relaxation of the stack in our DFT code, 16 runs (220 atoms): 69 to 180 s each on 16 vCPUs (AMD EPYC, Intel Xeon)."]}